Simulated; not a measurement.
{"material": "amorphous Al₂Zr₂O₇ on 3C-SiC", "family": "amorphous insulators on silicon, germanium and other cubic channels", "design": {"channel": "3C-SiC", "host": "Al", "guest": "Zr", "share": 0.5, "nitrogen": 0}, "what": "one cell of amorphous Al₂Zr₂O₇", "formula": "Al20Zr20O70", "method": "Quenched from the melt with the learned potential PET-MAD, which also gave the vibrations, and relaxed with its cell in r²SCAN (our DFT code). The gap with vibrations is from one snapshot, so its difference from the gap at rest is noisy. A gap is at Γ. It passes over one filled level for every 20 anions, and up to as many empty ones that are spread over fewer than ten atoms. The optical permittivity is from r²SCAN in VASP.", "check_against_measurements": {"summary": "This method failed its check, against internal photoemission from one group on 12 channels and photoemission from seven groups on silicon. Between channels, a change in the insulator's conduction edge over the channel's valence edge was 0.68 eV off (root mean square), where 0.5 was allowed and predicting no change gives 0.70. A change of insulator was 0.69 eV off for electrons, against 0.64, and 0.87 for holes, against 0.92. Without silica, both were about twice as far off as predicting no change. Against internal photoemission, the conduction edges of insulators other than silica lay 0.5 eV too low on silicon, on average, and 0.5 eV too high on germanium. Barriers for holes were 0.7 eV too high on average, and Al₂O₃'s and HfO₂'s on silicon 0.9 to 2.3 eV too high. Nine of the alloy channels weren't compared, SiGe among them. The channel's gap, which the barrier for electrons subtracts, is unchecked, as are the density, the permittivity and the bonds.", "properties": {}}, "caveats": ["By our own rule, a cell is partly crystallised if its cations' strongest Bragg peak is over half a perfect crystal's. Glassy ones have 0.15 to 0.4 of it, and some lie between.", "The hybrid's gaps of these glasses can miss those of real films by about 2 eV either way. Silica's is 9.9 eV against a measured 8.9 (Afanas'ev and Stesmans, 2000)."], "quench_ps": 13.8, "partly_crystallised": false, "density_g_cm3": 4.071, "optical_permittivity_zz": 3.45, "gap_ev": {"r2scan": 4.325, "hse06": 5.421, "dielectric_dependent_pbe0": 6.572, "dielectric_dependent_pbe0_with_vibrations": 6.374}, "cations": {"Al": {"anions_around": 4.45, "median_bond_angstrom": 1.789}, "Zr": {"anions_around": 6.1, "median_bond_angstrom": 2.118}}, "largest_force_left_ev_angstrom": 0.03, "structure_from_learned_potential": {"lattice_angstrom": [[11.248, 0.0, 0.0], [0.0, 11.248, 0.0], [0.0, 0.0, 11.248]], "sites_fractional": [["Zr", 0.8775, 0.3225, 0.672], ["O", 0.2989, 0.0747, 0.1363], ["O", 0.3712, 0.2103, 0.3746], ["Zr", 0.521, 0.5383, 0.9493], ["Al", 0.2969, 0.5516, 0.8209], ["Zr", 0.1594, 0.2503, 0.6782], ["O", 0.7169, 0.5199, 0.2324], ["Al", 0.5233, 0.138, 0.0101], ["Al", 0.7936, 0.9052, 0.1784], ["O", 0.7767, 0.9606, 0.3348], ["Al", 0.7696, 0.6927, 0.9738], ["O", 0.0516, 0.5788, 0.4975], ["O", 0.524, 0.1932, 0.1568], ["Al", 0.7234, 0.3165, 0.8771], ["Al", 0.0767, 0.7977, 0.2443], ["Al", 0.9046, 0.368, 0.0045], ["O", 0.0306, 0.4521, 0.0293], ["O", 0.5879, 0.3275, 0.3741], ["Al", 0.9023, 0.6082, 0.5401], ["O", 0.8132, 0.2634, 0.2436], ["O", 0.3211, 0.1781, 0.7087], ["O", 0.4923, 0.7666, 0.3658], ["O", 0.9652, 0.2248, 0.0369], ["Zr", 0.0552, 0.633, 0.0281], ["O", 0.4327, 0.9875, 0.2913], ["O", 0.809, 0.1647, 0.8721], ["Al", 0.742, 0.5608, 0.7484], ["O", 0.9353, 0.4731, 0.3385], ["O", 0.239, 0.3031, 0.0637], ["O", 0.0614, 0.6433, 0.2033], ["O", 0.4252, 0.8228, 0.0691], ["O", 0.2081, 0.7667, 0.5451], ["O", 0.7932, 0.0478, 0.1022], ["O", 0.4908, 0.5459, 0.4299], ["Zr", 0.6282, 0.9716, 0.6456], ["Zr", 0.1201, 0.4177, 0.4402], ["O", 0.9696, 0.7202, 0.6379], ["O", 0.1574, 0.3374, 0.8273], ["O", 0.2623, 0.8724, 0.8129], ["O", 0.4297, 0.7047, 0.5836], ["Al", 0.929, 0.9827, 0.3702], ["O", 0.7952, 0.6539, 0.4349], ["O", 0.9782, 0.0668, 0.2535], ["O", 0.5864, 0.9946, 0.9919], ["Zr", 0.5932, 0.9232, 0.3592], ["Zr", 0.41, 0.805, 0.7327], ["O", 0.9497, 0.9894, 0.9268], ["O", 0.2744, 0.51, 0.3868], ["Zr", 0.1212, 0.9125, 0.9083], ["O", 0.8086, 0.9211, 0.7472], ["Al", 0.2576, 0.1629, 0.0103], ["O", 0.2526, 0.3347, 0.5399], ["O", 0.8777, 0.378, 0.8484], ["Al", 0.8978, 0.3212, 0.3598], ["O", 0.8104, 0.6829, 0.8229], ["O", 0.989, 0.1643, 0.7319], ["Zr", 0.6498, 0.236, 0.5377], ["O", 0.2442, 0.7788, 0.2954], ["O", 0.2125, 0.5518, 0.9562], ["O", 0.7704, 0.842, 0.0167], ["O", 0.0357, 0.3589, 0.5975], ["O", 0.4287, 0.9455, 0.6004], ["O", 0.5428, 0.1289, 0.6849], ["Al", 0.8932, 0.1528, 0.1618], ["O", 0.8486, 0.5062, 0.6457], ["O", 0.0216, 0.755, 0.8916], ["O", 0.1428, 0.0976, 0.9228], ["O", 0.3912, 0.1573, 0.9282], ["O", 0.6376, 0.6185, 0.6542], ["Al", 0.9825, 0.1421, 0.9011], ["Zr", 0.3899, 0.1099, 0.551], ["Zr", 0.7625, 0.0023, 0.9256], ["Zr", 0.3436, 0.6815, 0.4251], ["O", 0.6135, 0.6883, 0.9976], ["O", 0.6409, 0.8566, 0.195], ["Al", 0.4051, 0.1363, 0.2428], ["Zr", 0.4603, 0.2626, 0.7841], ["O", 0.7537, 0.3504, 0.0382], ["Al", 0.1183, 0.6581, 0.6144], ["O", 0.6655, 0.4825, 0.8632], ["Al", 0.9022, 0.0336, 0.669], ["O", 0.5202, 0.4477, 0.0958], ["O", 0.48, 0.3082, 0.584], ["O", 0.2057, 0.5779, 0.7046], ["Al", 0.919, 0.7955, 0.7684], ["Zr", 0.6087, 0.6659, 0.4953], ["O", 0.6503, 0.8475, 0.5172], ["Al", 0.169, 0.3984, 0.9725], ["O", 0.5751, 0.0787, 0.4697], ["O", 0.5653, 0.8741, 0.7811], ["O", 0.7647, 0.1033, 0.6205], ["O", 0.955, 0.014, 0.5226], ["O", 0.5897, 0.2416, 0.9116], ["O", 0.4102, 0.6575, 0.848], ["O", 0.6947, 0.3187, 0.7059], ["Zr", 0.1149, 0.9234, 0.5497], ["O", 0.0479, 0.2816, 0.3656], ["O", 0.4022, 0.4301, 0.8367], ["O", 0.2092, 0.0688, 0.546], ["Zr", 0.6465, 0.3626, 0.1944], ["Zr", 0.3177, 0.892, 0.1764], ["Al", 0.5796, 0.8395, 0.0503], ["O", 0.05, 0.8756, 0.3816], ["O", 0.8711, 0.6122, 0.0595], ["O", 0.0327, 0.9239, 0.7194], ["Zr", 0.4128, 0.3826, 0.4355], ["O", 0.8167, 0.3011, 0.4944], ["O", 0.1447, 0.8495, 0.0921], ["O", 0.9084, 0.8018, 0.2179], ["Zr", 0.8629, 0.6109, 0.2569]]}, "structure_after_r2scan": {"lattice_angstrom": [[11.42, 0.035, 0.163], [0.035, 11.319, 0.11], [0.163, 0.11, 10.998]], "sites_fractional": [["Zr", 0.878, 0.3183, 0.6704], ["O", 0.3011, 0.077, 0.1496], ["O", 0.378, 0.2061, 0.382], ["Zr", 0.5198, 0.543, 0.9507], ["Al", 0.2944, 0.5519, 0.8216], ["Zr", 0.1556, 0.238, 0.6573], ["O", 0.7188, 0.5214, 0.2397], ["Al", 0.5315, 0.1423, 0.0077], ["Al", 0.7913, 0.9024, 0.1786], ["O", 0.7771, 0.9532, 0.3384], ["Al", 0.7663, 0.6959, 0.9721], ["O", 0.069, 0.5876, 0.4881], ["O", 0.5274, 0.1895, 0.1597], ["Al", 0.7128, 0.3237, 0.8725], ["Al", 0.0821, 0.7904, 0.2426], ["Al", 0.8945, 0.3606, 0.0002], ["O", 0.0147, 0.4447, 0.0345], ["O", 0.5914, 0.3246, 0.375], ["Al", 0.9121, 0.5955, 0.5216], ["O", 0.8241, 0.2763, 0.2392], ["O", 0.315, 0.1907, 0.7133], ["O", 0.4968, 0.7641, 0.3669], ["O", 0.9618, 0.2214, 0.0282], ["Zr", 0.0444, 0.6233, 0.0254], ["O", 0.4307, 0.9821, 0.3001], ["O", 0.7801, 0.1748, 0.8617], ["Al", 0.7485, 0.558, 0.7449], ["O", 0.9208, 0.4873, 0.3761], ["O", 0.2352, 0.2996, 0.0562], ["O", 0.0556, 0.6374, 0.2049], ["O", 0.4322, 0.8423, 0.0622], ["O", 0.2118, 0.7735, 0.5482], ["O", 0.8041, 0.048, 0.1102], ["O", 0.496, 0.5434, 0.438], ["Zr", 0.6247, 0.9697, 0.6567], ["Zr", 0.1272, 0.4272, 0.4288], ["O", 0.9709, 0.7108, 0.6337], ["O", 0.1122, 0.2959, 0.8392], ["O", 0.2552, 0.8655, 0.8118], ["O", 0.4299, 0.702, 0.5888], ["Al", 0.9283, 0.9738, 0.3678], ["O", 0.7963, 0.6669, 0.436], ["O", 0.9807, 0.0755, 0.264], ["O", 0.6027, 0.0061, 0.9828], ["Zr", 0.5927, 0.9233, 0.3629], ["Zr", 0.4053, 0.8032, 0.7357], ["O", 0.9633, 0.011, 0.9165], ["O", 0.2865, 0.51, 0.3788], ["Zr", 0.1181, 0.9082, 0.9106], ["O", 0.812, 0.9175, 0.7542], ["Al", 0.2682, 0.1588, 0.016], ["O", 0.2512, 0.3364, 0.5311], ["O", 0.8675, 0.3847, 0.8435], ["Al", 0.9024, 0.3302, 0.36], ["O", 0.8124, 0.6785, 0.8201], ["O", 0.9853, 0.1572, 0.7223], ["Zr", 0.6519, 0.2325, 0.5398], ["O", 0.2494, 0.7691, 0.2929], ["O", 0.1921, 0.5353, 0.9455], ["O", 0.7701, 0.8443, 0.014], ["O", 0.0355, 0.3554, 0.5866], ["O", 0.4242, 0.9472, 0.6068], ["O", 0.5389, 0.1282, 0.6909], ["Al", 0.899, 0.1555, 0.1661], ["O", 0.851, 0.5017, 0.6357], ["O", 0.0143, 0.7542, 0.8962], ["O", 0.1634, 0.0836, 0.9332], ["O", 0.3988, 0.1502, 0.9301], ["O", 0.6385, 0.6155, 0.6588], ["Al", 0.0278, 0.1574, 0.8944], ["Zr", 0.3933, 0.1117, 0.5577], ["Zr", 0.7841, 0.0172, 0.9291], ["Zr", 0.3506, 0.6784, 0.4269], ["O", 0.612, 0.6925, 0.9959], ["O", 0.6381, 0.8648, 0.192], ["Al", 0.4106, 0.131, 0.2494], ["Zr", 0.4564, 0.2689, 0.7844], ["O", 0.7463, 0.3486, 0.0365], ["Al", 0.1207, 0.6613, 0.6136], ["O", 0.6626, 0.486, 0.8627], ["Al", 0.8987, 0.0299, 0.6685], ["O", 0.5207, 0.4562, 0.1054], ["O", 0.4786, 0.307, 0.586], ["O", 0.2093, 0.5757, 0.6994], ["Al", 0.9196, 0.7895, 0.7637], ["Zr", 0.6119, 0.6653, 0.4982], ["O", 0.6418, 0.8471, 0.5257], ["Al", 0.1479, 0.3837, 0.9692], ["O", 0.5742, 0.0776, 0.4722], ["O", 0.5572, 0.8649, 0.7886], ["O", 0.7603, 0.0952, 0.6217], ["O", 0.9539, 0.0054, 0.5212], ["O", 0.5756, 0.2651, 0.9162], ["O", 0.3998, 0.6571, 0.8606], ["O", 0.693, 0.3234, 0.6979], ["Zr", 0.1161, 0.9256, 0.5472], ["O", 0.0532, 0.3073, 0.3374], ["O", 0.3969, 0.4328, 0.8365], ["O", 0.2036, 0.0787, 0.5559], ["Zr", 0.6481, 0.3678, 0.1959], ["Zr", 0.3208, 0.8933, 0.1783], ["Al", 0.5863, 0.8508, 0.0388], ["O", 0.0551, 0.8734, 0.3769], ["O", 0.8647, 0.6153, 0.0614], ["O", 0.0332, 0.9145, 0.7163], ["Zr", 0.4179, 0.3828, 0.434], ["O", 0.8211, 0.2881, 0.4932], ["O", 0.1479, 0.849, 0.0945], ["O", 0.9088, 0.8023, 0.2173], ["Zr", 0.8582, 0.6171, 0.2605]]}, "run_times": ["r²SCAN and HSE06 on the channel's crystal in our DFT code (8 atoms): 9 s on 16 vCPUs (AMD EPYC).", "melt, quench and vibrations of the glass with PET-MAD, 6 runs (110 atoms): 1,083 to 4,447 s each on 4 vCPUs (AMD EPYC, Intel Xeon).", "r²SCAN relaxation of the glass in our DFT code, 6 runs (110 atoms): 102 to 348 s each on 16 vCPUs (AMD EPYC, Intel Xeon).", "levels of the glass in our DFT code, once with HSE06 and twice with dielectric-dependent PBE0, 6 runs (110 atoms): 188 to 1,112 s each on 16 vCPUs (AMD EPYC, Intel Xeon).", "melt and quench of the insulator on the channel with PET-MAD, 10 runs (238 atoms): 722 to 1,669 s each on 16 vCPUs (AMD EPYC, Intel Xeon).", "r²SCAN relaxation of the stack in our DFT code, 10 runs (238 atoms): 78 to 240 s each on 16 vCPUs (AMD EPYC, Intel Xeon)."]}